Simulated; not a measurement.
{"formula": "BeCdSn2P4", "space_group": "I-4", "property": "Seebeck coefficient against doping and temperature", "of": {"carriers": "holes"}, "method": {"name": "Boltzmann equation at a constant relaxation time, on HSE06's bands with spin–orbit coupling, as our own script fitted them to its levels and r²SCAN's", "program": "The DFT code and BoltzTraP2 26.3.1"}, "notes": ["BoltzTraP2 interpolated the bands from 369 k-points that symmetry leaves distinct, and misses further points near the edges by about 2 meV.", "Each mass is that of one parabolic band with as many holes and the same conductivity or Seebeck coefficient.", "The values without an axis are for grains of all orientations side by side.", "While one sign of carrier conducts, the coefficient depends on how the relaxation time changes with energy, and not on its length. The second set of values has scattering in proportion to the density of states, which in doped crystals missed measurements by more, nearly always falling short, and sometimes had the wrong sign.", "Doping only moves the Fermi level in the static crystal's bands, which is crude at 10²¹ per cm³. Phonon drag and polarons are left out, and whether the crystal can be so doped or so heated isn't calculated.", "The remaining notes are on the crystal's structure and ground state.", "The gap in r²SCAN is typically 20 to 30% too narrow, by our tests."], "caution": "Some of these results are doubtful; see the notes after them.", "structure": {"cell": {"a": 5.638, "c": 11.347}, "sites": [["Be", "2a", 0, 0, 0], ["Cd", "2c", 0, 0.5, 0.25], ["Sn", "2b", 0, 0, 0.5], ["Sn", "2d", 0, 0.5, 0.75], ["P", "8g", 0.2232, 0.2279, 0.8858]], "relaxed_in": "r²SCAN", "starting_structure": "a calculated one from the Open Quantum Materials Database"}, "values": {"net_doping_per_cm3": [1e+18, 1e+19, 1e+20, 1e+21], "seebeck_coefficient_microvolt_per_K": {"300 K": [452, 266, 119, 46], "600 K": [582, 386, 207, 86], "900 K": [656, 459, 270, 120]}, "seebeck_coefficient_with_scattering_by_density_of_states_microvolt_per_K": {"300 K": [326, 158, 60, 22], "600 K": [470, 278, 122, 42], "900 K": [550, 355, 177, 61]}, "seebeck_coefficient_by_axis_microvolt_per_K": {"a": {"300 K": [452, 267, 118, 46], "600 K": [579, 383, 204, 87], "900 K": [654, 456, 268, 122]}, "c": {"300 K": [452, 265, 122, 45], "600 K": [587, 392, 215, 85], "900 K": [662, 465, 276, 118]}}, "conductivity_over_relaxation_time_1e18_per_ohm_m_s": {"300 K": [0.068, 0.66, 6.2, 51], "600 K": [0.061, 0.6, 5.8, 51], "900 K": [0.056, 0.56, 5.5, 50]}, "conductivity_over_relaxation_time_by_axis_1e18_per_ohm_m_s": {"a": {"300 K": [0.071, 0.7, 6.5, 51], "600 K": [0.064, 0.63, 6.0, 51], "900 K": [0.058, 0.58, 5.7, 50]}, "c": {"300 K": [0.06, 0.59, 5.3, 51], "600 K": [0.055, 0.54, 5.3, 50], "900 K": [0.052, 0.52, 5.2, 48]}}, "undoped_seebeck_coefficient_microvolt_per_K": {"900 K": -142}, "undoped_seebeck_coefficient_with_scattering_by_density_of_states_microvolt_per_K": {"900 K": -407}, "undoped_seebeck_coefficient_by_axis_microvolt_per_K": {"a": {"900 K": -246}, "c": {"900 K": 206}}, "undoped_conductivity_over_relaxation_time_1e18_per_ohm_m_s": {"900 K": 0.00048}, "undoped_conductivity_over_relaxation_time_by_axis_1e18_per_ohm_m_s": {"a": {"900 K": 0.00056}, "c": {"900 K": 0.00033}}, "undoped_carriers_of_each_sign_per_cm3": {"900 K": 3700000000000000.0}, "fermi_level_below_the_valence_band_top_eV": {"300 K": [-0.05, 0.01, 0.11, 0.33], "600 K": [-0.19, -0.07, 0.07, 0.32], "900 K": [-0.35, -0.17, 0.02, 0.3]}, "conductivity_mass_in_electron_masses": {"300 K": [0.42, 0.43, 0.46, 0.55], "600 K": [0.47, 0.47, 0.49, 0.55], "900 K": [0.5, 0.5, 0.51, 0.57]}, "seebeck_mass_in_electron_masses": {"300 K": [0.72, 0.78, 0.97, 1.5], "600 K": [0.99, 1.0, 1.1, 1.5], "900 K": [1.2, 1.2, 1.2, 1.5]}, "highest_power_factor_over_relaxation_time_1e10_W_per_m_K2_s": {"300 K": 11, "600 K": 38, "900 K": 72}, "doping_at_that_power_factor_per_cm3": {"300 K": 1e+21, "600 K": 1e+21, "900 K": 1e+21}, "seebeck_coefficient_at_that_power_factor_microvolt_per_K": {"300 K": 46, "600 K": 86, "900 K": 120}, "with_a_coefficient_of_at_least_100_microvolt_per_K": {"highest_power_factor_over_relaxation_time_1e10_W_per_m_K2_s": {"300 K": 9.0, "600 K": 37}, "doping_at_that_power_factor_per_cm3": {"300 K": 1e+20, "600 K": 7e+20}, "seebeck_coefficient_at_that_power_factor_microvolt_per_K": {"300 K": 101, "600 K": 102}}, "gap_of_these_bands_eV": 1.56}, "ground_state": {"method": "r²SCAN", "program": "dft", "energy_above_hull_meV_per_atom": 28, "magnetic_order": "none"}, "notes_on_the_results": {"notes": ["The bands are r²SCAN's, corrected by a fit to HSE06's own levels at 51 k-points. Near the edges the fit misses a point that is left out of it by about 4 meV, on average.", "The bands have a gap of 1.56 eV, against a gap of 1.14 eV in r²SCAN with spin–orbit coupling.", "Within 0.3 eV of their top, the valence bands have maxima at Γ (one valley), at Γ (one valley, 0.06 eV lower) and at Γ (one valley, 0.27 eV lower).", "The undoped values hang on the gap, and the coefficient above all on the assumption that electrons and holes have the same relaxation time. At 900 K they hold only for a perfect crystal, since a real one's defects can outnumber so few carriers. At 300 and 600 K the gap is too wide for the sums to give them.", "The highest power factor is sought among the dopings of 10¹⁷ to 10²¹ per cm³ that give the coefficient the carriers' own sign, and leave the Fermi level within 0.5 eV of the gap. At 300, 600 and 900 K it is still rising at one of those limits. At 300 and 600 K its coefficient is under 100 μV/K in size, so the carriers' own conduction of heat would leave a poor thermoelectric."], "on_the_method": {"known_error": "In our only tests with gaps over 1 eV in r²SCAN, on three oxides and TiCoSb, whose gaps reach 2.2 eV, it fell short of all 14 measured coefficients, typically by a third."}}, "run_times": {"this_property": ["r²SCAN+SOC single point with band energies, 6 runs (8 atoms, 4×4×4 k-mesh): from 9 s (bands at 12 k-points) to 37 s (bands at 163 k-points) on 16 vCPUs (AMD EPYC), summing to 2.1 min.", "r²SCAN+SOC single point with band energies (8 atoms, 4×4×4 k-mesh, bands at 8 k-points): 21 s on 4 vCPUs (AMD EPYC).", "Gaussian-process model of a hybrid's correction to the bands, 3 runs: 2 to 3 s each on 4 vCPUs (AMD EPYC), summing to 7 s.", "HSE06+SOC single point with band energies, 2 runs (8 atoms, 32 k-points, light settings): 3.0 min (bands at 19 k-points) and 3.1 min (bands at 24 k-points) on 16 vCPUs (AMD EPYC).", "BoltzTraP2, band interpolation and Boltzmann transport (8 atoms, 16 bands, 369 irreducible k-points): 21 s on 4 vCPUs (AMD EPYC).", "BoltzTraP2, band interpolation and search for valleys (8 atoms, 16 bands, 369 irreducible k-points): 18 s on 4 vCPUs (AMD EPYC).", "Together these used 2.3 vCPU-hours."]}}